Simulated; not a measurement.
{"formula": "V4SiC2", "space_group": "Cmcm", "property": "orbital make-up of the electronic states", "method": {"name": "r²SCAN, with Löwdin's projections of the states", "program": "our DFT code", "known_error": "In our tests on 61 crystals, our DFT code and VASP agreed within 0.05 eV on a centre and 1 point on a share nine times in ten, but another choice of orbitals often changes a share by 10 to 60% of itself, and typically moves a centre by 0.1 eV, or by 0.3 for an early metal's d and 0.7 for a metal's p."}, "notes": ["Our DFT code projects the states on free atoms' orbitals, made orthogonal by Löwdin's method, and our own script averages over energy, so counts and shares are approximate.", "A shell's centre is the mean energy of the middle 80% of its filled states, over all its element's atoms, and its marks are the means around their 10% and 90% points. Its count includes its share of the bonds, so a formally empty shell has one too.", "Energies are from the Fermi level, and states are counted down to −17 eV. A shell may have gaps between its marks, so its centre is a mean and needn't be a level. Weight in a distant band can pull a mark far out, and the centre too.", "Densities of states are of both spins, and are converged to about 5%, except beside narrow peaks and in dips. Those at the Fermi level are averaged over about 0.1 eV, so beside a steep edge they take in its tail.", "The rest of the states lies in shells that aren't named, such as most elements' outer s, or in no orbital, as between the atoms. Most metals' empty p shells aren't projected on, so their neighbours' counts and shares take in part of that weight."], "structure": {"cell": {"a": 3.036, "b": 9.735, "c": 10.282}, "sites": [["V", "4a", 0, 0, 0], ["V", "4c", 0, 0.4183, 0.25], ["V", "8f", 0, 0.2633, 0.6079], ["Si", "4c", 0, 0.108, 0.25], ["C", "8f", 0, 0.3642, 0.0609]], "relaxed_in": "r²SCAN", "starting_structure": "a calculated one from the Alexandria database"}, "values": {"filled_shells": {"V 3d": {"electrons_per_atom": 3.9, "centre_eV": -2.74, "lower_mark_eV": -6.6, "upper_mark_eV": -0.5}, "Si 3p": {"electrons_per_atom": 3.0, "centre_eV": -3.91, "lower_mark_eV": -6.6, "upper_mark_eV": -2.3}, "C 2p": {"electrons_per_atom": 3.3, "centre_eV": -4.51, "lower_mark_eV": -6.2, "upper_mark_eV": -3.0}}, "states_at_the_fermi_level_per_eV_per_atom": 0.53, "mean_states_per_eV_per_atom_in_ranges_from_the_fermi_level": {"−1.5 to 0 eV": 0.5, "−0.3 to 0 eV": 0.51, "0 to 0.3 eV": 0.6, "0 to 1.5 eV": 0.86}, "shares_at_the_fermi_level_percent": {"V 3d": 92, "C 2p": 3, "Si 3p": 2, "the rest": 4}, "states_at_the_fermi_level_per_eV_per_atom_of_its_element": {"V 3d": 0.85, "Si 3p": 0.071, "C 2p": 0.051}}, "ground_state": {"method": "r²SCAN", "program": "our DFT code", "energy_above_hull_meV_per_atom": 54, "magnetic_order": "none"}, "notes_on_the_results": {"notes": ["Within 1.5 eV of the Fermi level the density of states, per eV and atom and averaged over about 0.1 eV, is highest (1.40) at +1.35 eV. Within 1.5 eV of the Fermi level it is lowest (0.36) at −0.75 eV."]}, "run_times": {"this_property": ["Our DFT code, r²SCAN single point with density of states (14 atoms, 576 k-points, 3,703-point k-mesh for the density of states): 34 s on 16 vCPUs (AMD EPYC)."]}}